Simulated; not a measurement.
{"formula": "Ti2NbRh2Al5", "space_group": "P4/mbm", "property": "orbital make-up of the electronic states", "method": {"name": "r²SCAN, with Löwdin's projections of the states", "program": "our DFT code", "known_error": "In our tests on 61 crystals, our DFT code and VASP agreed within 0.05 eV on a centre and 1 point on a share nine times in ten, but another choice of orbitals often changes a share by 10 to 60% of itself, and typically moves a centre by 0.1 eV, or by 0.3 for an early metal's d and 0.7 for a metal's p."}, "notes": ["Our DFT code projects the states on free atoms' orbitals, made orthogonal by Löwdin's method, and our own script averages over energy, so counts and shares are approximate.", "A shell's centre is the mean energy of the middle 80% of its filled states, over all its element's atoms, and its marks are the means around their 10% and 90% points. Its count includes its share of the bonds, so a formally empty shell has one too.", "Energies are from the Fermi level, and states are counted down to −12 eV, or −17 for Ti 3d, Nb 4d and Al 3p. A shell may have gaps between its marks, so its centre is a mean and needn't be a level. Weight in a distant band can pull a mark far out, and the centre too.", "Densities of states are of both spins, and are converged to about 5%, except beside narrow peaks and in dips. Those at the Fermi level are averaged over about 0.1 eV, so beside a steep edge they take in its tail.", "The rest of the states lies in shells that aren't named, such as most elements' outer s, or in no orbital, as between the atoms. Most metals' empty p shells aren't projected on, so their neighbours' counts and shares take in part of that weight."], "structure": {"cell": {"a": 8.781, "c": 4.056}, "sites": [["Ti", "4g", 0.1739, 0.6739, 0], ["Nb", "2a", 0, 0, 0], ["Rh", "4g", 0.376, 0.876, 0], ["Al", "2c", 0, 0.5, 0.5], ["Al", "8j", 0.07, 0.2072, 0.5]], "relaxed_in": "r²SCAN", "starting_structure": "a calculated one from the Alexandria database"}, "values": {"filled_shells": {"Ti 3d": {"electrons_per_atom": 2.7, "centre_eV": -2.07, "lower_mark_eV": -4.9, "upper_mark_eV": -0.5}, "Nb 4d": {"electrons_per_atom": 4.6, "centre_eV": -2.23, "lower_mark_eV": -5.0, "upper_mark_eV": -0.7}, "Rh 4d": {"electrons_per_atom": 8.4, "centre_eV": -3.64, "lower_mark_eV": -5.3, "upper_mark_eV": -1.8}, "Al 3p": {"electrons_per_atom": 2.3, "centre_eV": -3.75, "lower_mark_eV": -7.5, "upper_mark_eV": -1.1}}, "states_at_the_fermi_level_per_eV_per_atom": 0.27, "mean_states_per_eV_per_atom_in_ranges_from_the_fermi_level": {"−1.5 to 0 eV": 0.52, "−0.3 to 0 eV": 0.25, "0 to 0.3 eV": 0.49, "0 to 1.5 eV": 0.81}, "shares_at_the_fermi_level_percent": {"Ti 3d": 44, "Al 3p": 20, "Nb 4d": 16, "Rh 4d": 14, "the rest": 7}, "states_at_the_fermi_level_per_eV_per_atom_of_its_element": {"Ti 3d": 0.59, "Nb 4d": 0.43, "Rh 4d": 0.18, "Al 3p": 0.11}}, "ground_state": {"method": "r²SCAN", "program": "our DFT code", "energy_above_hull_meV_per_atom": 76, "magnetic_order": "none"}, "notes_on_the_results": {"notes": ["Within 1.5 eV of the Fermi level the density of states, per eV and atom and averaged over about 0.1 eV, is highest (1.12) at +1.30 eV. Within 1.5 eV of the Fermi level it is lowest (0.22) at −0.05 eV."]}, "run_times": {"this_property": ["Our DFT code, r²SCAN single point with density of states (20 atoms, 144 k-points, 1,024-point k-mesh for the density of states): 43 s on 16 vCPUs (Intel Xeon)."]}}